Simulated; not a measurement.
{"formula": "MoSi2", "space_group": "P6_222", "property": "a dopant's or impurity's charge states, levels and formation energy", "of": {"defect": "interstitial N"}, "series": ["Guests between the atoms in MoSi2 (P6_222)", "N between the atoms in different crystals"], "results": {"r²SCAN": {"method": {"name": "r²SCAN supercell at one k-point, searched from several starting structures in PBEsol, corrected for its size, and set against HSE06's band edges, with the energies of the states that are stable or nearly so from a larger supercell of 162 atoms at four k-points", "program": "VASP 6.6.1 for the supercells and the alignment of the band edges, and our DFT code for the host's permittivities, gap in HSE06 and competing phases, with our own scripts for the search, the relaxations and the size correction", "known_error": "As it's run here, against 10 measured levels of interstitials (all in Si or Ge), this method was 0.08 eV off on average, or 7% of the gap (18% at worst), where guessing mid-gap is 27% off. Any that it didn't find in the gap (2) count as at its edge. That passed our mark. For impurities of all sorts it missed our pass mark in Ge, since it lacked over a fifth of the levels and it often mistook the change from one guest to another: 29 levels were 24% of the gap off on average, and mostly too high. The tests of the method as it's run here weren't blind: the calculation, and our rules for which values count, were refined after results on those cases had been seen, though nothing was fitted to them. Formation energies were checked only for 8 interstitial 3d metals in Si, and were 0.43 eV (16%) from measured ones on average, and mostly too low.", "formation_energies": "They are VASP's, all raised by 0.09 eV, which is our DFT code's difference from it on single points at a charge of −1, each with its own elements. That is because VASP's PAW files here are lighter."}, "values": {"host_band_gap_in_HSE06_eV": 0.54, "stable_charges": [-1], "further_charges_may_be_stable": true, "transition_levels": [], "formation_energy_with_fermi_level_at_valence_band_top_eV": {"-1": 4.95}, "formation_energy_with_fermi_level_in_mid_gap_eV": 4.68, "growth_for_these_energies": {"favours_the_defect": "most", "chemical_potentials_from_elements_at_0_K_eV": {"N": -1.87}, "in_equilibrium_with": ["solid Mo₅Si₃ from the Materials Project", "solid Si₃N₄ from the Materials Project"]}}, "bader_charges": {"method": "Bader's partition of r²SCAN's density in our DFT code, on VASP's structures and spins, in units of e. They are usually much smaller than formal charges.", "doubt": "For this defect, or for many in silicon, our DFT code warned of the partition, or left some electrons in basins without a nucleus. So all these charges may be far off.", "by_the_cell's_charge": {"−1": {"guest": -2.35, "nearest_neighbours": [{"element": "Mo", "count": 1, "mean_charge": 0.36, "in_the_perfect_crystal": 0.18}, {"element": "Si", "count": 3, "mean_charge": 0.65, "in_the_perfect_crystal": -0.09}]}, "−3": {"guest": -2.39, "nearest_neighbours": [{"element": "Mo", "count": 1, "mean_charge": 0.19, "in_the_perfect_crystal": 0.18}, {"element": "Si", "count": 3, "mean_charge": 0.66, "in_the_perfect_crystal": -0.09}]}}}, "second_code": {"method": "Our DFT code repeated the stable states in r²SCAN as single points on VASP's structures and spins, with its own PAW files and its own energies of the elements. It then searched each for a lower electronic state, with the spin free and the atoms held. The structures, the band edges, any change in a larger supercell and any hydrogen-like estimate are taken from the first calculation, so those aren't checked.", "formation_energy_from_the_elements_in_mid_gap": {"VASP_eV": 2.72, "dft_eV": 2.81, "difference_as_percent": 3.3}, "search_by_charge": {"−1": "It found no state more than 0.05 eV lower.", "−3": "It found no state more than 0.05 eV lower."}}}, "HSE06": {"method": {"name": "HSE06 supercell at one k-point, with the atoms relaxed from where r²SCAN left them after a search in PBEsol, and corrected for its size, with r²SCAN's changes of energy in a larger supercell of 162 atoms at four k-points", "program": "Our DFT code, after the semilocal runs in VASP 6.6.1, with our own scripts for the search, the relaxations and the size correction", "known_error": "As it's run here, against 9 measured levels of interstitials (all in Si or Ge), this method was 0.13 eV off on average, or 12% of the gap (28% at worst), where guessing mid-gap is 26% off. Any that it didn't find in the gap (2) count as at its edge. That missed our pass mark, since it lacked over a fifth of the levels. It gave no value for 1 more. For impurities of all sorts it missed our pass mark in Ge, since it lacked over a fifth of the levels and it often mistook the change from one guest to another: 30 levels were 24% of the gap off on average, and mostly too high. The tests of the method as it's run here weren't blind: the calculation, and our rules for which values count, were refined after results on those cases had been seen, though nothing was fitted to them."}, "values": {"host_band_gap_eV": 0.54, "stable_charges": null, "transition_levels": [{"charges": "0/-1", "above_valence_band_eV": null, "below_conduction_band_eV": null}, {"charges": "-1/-3", "above_valence_band_eV": null, "below_conduction_band_eV": null}]}}, "DD-RSH-CAM": {"method": {"name": "DD-RSH-CAM supercell at one k-point, with the atoms relaxed from where r²SCAN left them after a search in PBEsol, and corrected for its size, with r²SCAN's changes of energy in a larger supercell of 162 atoms at four k-points", "program": "Our DFT code, after the semilocal runs in VASP 6.6.1, with our own scripts for the search, the relaxations and the size correction", "known_error": "As it's run here, against 9 measured levels of interstitials (all in Si or Ge), this method was 0.23 eV off on average, or 20% of the gap (54% at worst), and mostly too high, where guessing mid-gap is 26% off. Any that it didn't find in the gap (2) count as at its edge. That missed our pass mark, since it lacked over a fifth of the levels. It gave no value for 1 more. For impurities of all sorts it missed our pass mark in Ge, since it lacked over a fifth of the levels and it often mistook the change from one guest to another: 30 levels were 23% of the gap off on average, and mostly too high. The tests of the method as it's run here weren't blind: the calculation, and our rules for which values count, were refined after results on those cases had been seen, though nothing was fitted to them."}, "values": {"host_band_gap_eV": 0.36, "stable_charges": null, "transition_levels": [{"charges": "0/-1", "above_valence_band_eV": null, "below_conduction_band_eV": null}, {"charges": "-1/-3", "above_valence_band_eV": null, "below_conduction_band_eV": null}]}}}, "agreement": "This defect has settled charges or levels only in r²SCAN, so no other functional confirms them.", "formation_energy_from_the_elements_in_mid_gap": {"about": "The guest comes from its element at 0 K, and any atom that it replaces returns to its own, so no compound limits their chemical potentials. The Fermi level is in the middle of HSE06's gap, and each method has its own lowest charge there. The elements have r²SCAN's structures and magnetic orders in each method, but for weak moments and moves worth under 0.05 eV, and any change that r²SCAN found in a larger supercell is added in each. Unless it's noted otherwise, the r²SCAN and rev-vdW-DF2 values are VASP's, shifted by our DFT code's difference from it on single points in r²SCAN. The HSE06 value comes from the same code and supercells as its levels, with no dispersion forces. The rev-vdW-DF2 value comes from single points in VASP on r²SCAN's structures and spins, at each charge within 0.5 eV of the lowest in r²SCAN. HSE06's and rev-vdW-DF2's formation energies haven't been checked against measurements.", "r²SCAN": {"program": "VASP, shifted towards our DFT code", "charge": -1, "energy_eV": 2.81}, "HSE06": {"no_value": "It isn't settled in this method."}, "rev-vdW-DF2": {"program": "VASP, shifted towards our DFT code", "charge": -1, "energy_eV": 2.56}, "agreement": {"on_the_sign": "they agree", "spread_eV": 0.25, "spread_as_percent_of_the_mean_size": 9}}, "explaining_quantities": {"about": "These are for the first supercell, and the charges that came out stable, except those whose energy is only an estimate. Each functional relaxes from the last one's structure, and stops once it's predicted to gain under 8 meV more (16 in r²SCAN, after its first step), so distances may be a few hundredths of an Å off its own minimum, or still the last one's. One k-point can split bonds that should be equal, by as much as 6% for a soft centre in a narrow gap, and so a splitting of that size doesn't show a real distortion. A guest's move off its site may be false too. Orbitals are Kohn–Sham ones at the supercell's one k-point, which misses the band edges, and count from that functional's own valence-band top with no correction for the cell's charge, so they aren't transition levels. The nearest atoms needn't all be bonded.", "host_band_edges_on_r²SCAN's_structure_with_the_mean_potentials_aligned": {"r²SCAN": {"valence_band_top_eV": 0.0, "conduction_band_bottom_eV": 0.16}, "HSE06": {"valence_band_top_eV": -0.21, "conduction_band_bottom_eV": 0.32}}, "host_static_permittivity_in_r²SCAN_principal_values": [47.0, 55.0, 55.0], "r²SCAN": {"moments_and_shares": "within VASP's atomic spheres", "by_charge": {"-1": {"no_atom_moved_in_this_functional": true, "nearest_atoms_Å": {"Si": [1.7, 1.77, 1.81], "Mo": [1.99]}, "largest_move_of_a_host_atom_Å": 0.44, "the_cell's_moment_μB": 0, "highest_filled_orbital": {"eV": -0.33, "percent_on_the_guest": 1}, "lowest_empty_orbital": {"eV": 0.49, "percent_on_the_guest": 1}}, "-3": {"is_settled": false, "nearest_atoms_Å": {"Si": [1.71, 1.77, 1.77], "Mo": [2.03]}, "largest_move_of_a_host_atom_Å": 0.43, "the_cell's_moment_μB": 0, "highest_filled_orbital": {"eV": -0.07, "percent_on_the_guest": 2}, "lowest_empty_orbital": {"eV": 0.54, "percent_on_the_guest": 0}}}}, "HSE06": {"moments_and_shares": "Hirshfeld's and Voronoi's, in our DFT code", "by_charge": {"-1": {"is_settled": false, "nearest_atoms_Å": {"Si": [1.69, 1.77, 1.81], "Mo": [1.99]}, "largest_move_of_a_host_atom_Å": 0.43, "the_cell's_moment_μB": 0, "highest_filled_orbital": {"eV": -0.37, "percent_on_the_guest": 1}, "lowest_empty_orbital": {"eV": 0.87, "percent_on_the_guest": 1}}, "-3": {"is_settled": false, "nearest_atoms_Å": {"Si": [1.71, 1.77, 1.77], "Mo": [2.02]}, "largest_move_of_a_host_atom_Å": 0.44, "the_cell's_moment_μB": 0, "highest_filled_orbital": {"eV": -0.14, "percent_on_the_guest": 2}, "lowest_empty_orbital": {"eV": 0.9, "percent_on_the_guest": 0}}}}, "DD-RSH-CAM": {"moments_and_shares": "Hirshfeld's and Voronoi's, in our DFT code", "by_charge": {"-1": {"is_settled": false, "nearest_atoms_Å": {"Si": [1.69, 1.77, 1.81], "Mo": [1.99]}, "largest_move_of_a_host_atom_Å": 0.43, "the_cell's_moment_μB": 0, "highest_filled_orbital": {"eV": -0.36, "percent_on_the_guest": 1}, "lowest_empty_orbital": {"eV": 0.66, "percent_on_the_guest": 1}}, "-3": {"is_settled": false, "nearest_atoms_Å": {"Si": [1.71, 1.77, 1.77], "Mo": [2.02]}, "largest_move_of_a_host_atom_Å": 0.43, "the_cell's_moment_μB": 0, "highest_filled_orbital": {"eV": -0.1, "percent_on_the_guest": 2}, "lowest_empty_orbital": {"eV": 0.71, "percent_on_the_guest": 0}}}}}, "structure": {"host": {"relaxed_in": "r²SCAN", "relaxed_by": "our DFT code", "cell": {"a": 4.584, "c": 6.577}, "sites": [["Mo", "3c", 0.5, 0, 0], ["Si", "6i", 0.1639, 0.3278, 0]], "starting_structure": "a calculated one from the Materials Project"}, "defect_in_r²SCAN": {"supercell_vectors_Å": [[0.0, -7.94, -6.577], [0.0, -7.94, 6.577], [-9.168, 0.0, -6.577]], "the_16_nearest_atoms_from_the_guest_by_charge_Å": {"-1": [["Si", -0.98, 1.2, 0.7], ["Si", 0.34, 0.25, -1.72], ["Si", -0.72, -1.6, 0.44], ["Mo", 1.81, -0.44, 0.7], ["Si", -1.88, -1.04, -1.69], ["Si", 1.61, 2.27, 0.55], ["Si", 0.46, -1.04, 2.71], ["Mo", 0.44, -2.4, -1.69], ["Mo", -1.91, 1.65, -1.76], ["Mo", -3.07, -0.34, 0.52], ["Mo", 0.45, 1.64, 2.77], ["Si", -1.84, 0.25, 2.73], ["Si", 2.72, -1.01, -1.66], ["Si", 0.46, 2.89, -1.65], ["Si", 1.59, -3.03, 0.56], ["Mo", 2.71, 1.58, -1.66]], "-3, not settled": [["Si", -1.01, 1.23, 0.64], ["Si", 0.32, 0.29, -1.71], ["Si", -0.74, -1.56, 0.4], ["Mo", 1.83, -0.27, 0.82], ["Si", -1.93, -0.96, -1.72], ["Si", 1.56, 2.35, 0.55], ["Si", 0.42, -0.94, 2.73], ["Mo", 0.33, -2.38, -1.88], ["Mo", -1.94, 1.73, -1.76], ["Si", 2.56, -0.97, -1.57], ["Mo", -3.13, -0.25, 0.51], ["Si", 1.54, -2.79, 0.45], ["Mo", 0.37, 1.73, 2.75], ["Si", -1.89, 0.34, 2.7], ["Si", 0.4, 2.96, -1.67], ["Mo", 2.64, 1.64, -1.67]]}}}, "notes": {"on all the methods": ["Charges from −1 to −3 were calculated, in a supercell of 72 atoms whose images lie 10.3 Å apart. There, at one mean-value k-point, away from Γ, VASP relaxed 54 defect structures with PBEsol, and then, with r²SCAN, the best at each charge that the defect held. A relaxation stops, often at its first step in the second functional, once it is predicted to gain under 4 meV more in the first or 8 meV in the second (16 after its first step), and that gain is counted. One that runs out of steps may have up to 50 meV left. The size correction (after Kumagai and Oba) uses a static permittivity of 47 to 55 by axis. That permittivity may not be converged. Of the structures in PBEsol, 36 began from random places, at charges of −1, −2 and −3, and three of these came to no usable end. Where PBEsol left other forms near the best there, the lowest few were relaxed in r²SCAN too. That stage, with its finds carried to nearby charges, lowered the first supercell's own state by 0.10 eV at −3.", "No sure result came of the search for a distortion that traps a hole at a charge of −3, so a lower state at a charge of −2 may have been missed.", "Only its likeliest places and some random ones were calculated, so a lower one may have been missed.", "A guest that takes a host atom's site, and leaves that atom between the others, can count as this defect too, but the search often misses such forms. The values aren't compared with those of the two as separate defects, which may cost less.", "Only the nearest neighbours are listed, so longer bonds may be left out.", "Every value leaves out spin–orbit coupling, which in r²SCAN hardly changes the host's gap.", "The host was relaxed with its symmetry kept. On a coarser k-mesh that both codes took, VASP's gap with the supercell's PAW files differs from our DFT code's in HSE06 by +0.002 eV (+0.4%), and in DD-RSH-CAM by −0.005 eV (−1.4%).", "DD-RSH-CAM's share of exact exchange comes from the electronic permittivity in r²SCAN, and wasn't made self-consistent. Fitted to the screening in the random-phase approximation on r²SCAN's bands, its inverse range is 1.50 Å⁻¹.", "The search can still miss a lower structure. In 91 settled defects of a random sample, twelve further random starting structures at each charge that they held lowered the least energy at some Fermi level by over 0.1 eV in 11, in r²SCAN's first supercell. The median of those falls was 0.4 eV (17% of the gap), and the largest 1.9 eV. Counting unstable charges too, 27 of 424 states fell by over 0.1 eV. This record's values include no such further random structures.", "At a charge of −3, the stage with random starts replaced the search's earlier state, for a gain of under 0.5 eV. That earlier state didn't go on to any larger supercell or hybrid, where it could be the lower. ", "To scale any error here, 0.1 eV is 19% of this crystal's gap in HSE06. The tests and other runs of ours that the methods' notes cite mostly used earlier builds of the programs."], "on r²SCAN": ["Aligned by the mean electrostatic potential, HSE06's valence-band top lies 0.21 eV below r²SCAN's, and its conduction-band bottom 0.16 eV above r²SCAN's, whose gap is 0.16 eV with the supercell's settings. Unless it is said below, a deep level stays put while those edges move, so its depth changes by that edge's shift.", "With r²SCAN, VASP also relaxed the states that are stable or nearly so in a larger supercell, of 162 atoms whose images lie 13.2 Å apart, and corrected them likewise. That changed their energies by +0.05 eV at −1 and −0.06 eV at −3. In that cell they and the perfect crystal were last relaxed with four k-points in place of one, which by itself changed their energies by up to 0.02 eV. The results include those changes, while the structures are the first cell's. Any other charge takes the change of the nearest one that was repeated. Counting from the valence-band top, the first cell alone gave (0/−1) not settled.", "It isn't known whether the defect can turn positive.", "At a charge of −3, it has 3 Si at 1.71 to 1.77 Å and 1 Mo at 2.03 Å. At a charge of −1, it has 3 Si at 1.70 to 1.81 Å and 1 Mo at 1.99 Å.", "From its element at 0 K, whatever else that would form, it costs 1.87 eV less.", "These further numbers aren't settled. A state at a charge of −2 isn't counted, since a carrier might trap itself more deeply. If it is counted, then by r²SCAN's own states, at −1, −2 and −3, the metastable (−2/−3) lies 0.08 eV below the conduction-band bottom. With a calculated band mass of 0.49 free-electron masses, a hydrogen-like model would bind the hole at a charge of 0 by under 0.01 eV.", "At a charge of −3, but for the move of the conduction-band bottom to HSE06's, electrons are bound hardly more deeply than in the perfect crystal, if at all, and may lie on the host. So that charge isn't counted. No charge more positive than −1 was calculated. The defect may rearrange again to take more carriers, so which of those are stable isn't known. Whether a charge more negative than −1 is stable isn't known, since that turns on an energy that this method can't give.", "These numbers aren't settled, and are only for information. With the Fermi level at the valence-band top, the formation energy came out at 4.94 eV or less at a charge of 0 and 5.95 eV at −3. A bound isn't a run's energy, but that of the next charge with a weakly bound carrier added. Counted from the valence-band top, the runs put the level (−1/−3) at 0.50 eV.", "N₂ is taken as no richer than at 1000 K and 1 bar, and all else is at 0 K.", "The chemical potentials rest on energies at 0 K in r²SCAN, by our DFT code, of the elements, the host and any competing phases, each relaxed within its symmetry and searched for lower magnetic states in small cells. Those phases were picked from lists of known and predicted crystals by earlier calculations and learned potentials' estimates, so one may have been missed. Unmeasured cells that seem to be only the host with a little of the guest weren't counted."], "on HSE06": ["Our DFT code then relaxed the perfect cell and three of the defect's structures in HSE06, on the same lattice. The perfect cell's atoms hardly moved. The valence-band top and the gap of 0.54 eV are HSE06's by our DFT code for the crystal's own cell, whose atoms were relaxed likewise, but on a k-mesh and with its symmetry kept. That hardly changed the gap.", "The study in r²SCAN has these doubts. At a charge of −3, but for the move of the conduction-band bottom to HSE06's, electrons are bound hardly more deeply than in the perfect crystal, if at all, and may lie on the host. So that charge isn't counted. No charge more positive than −1 was calculated. The defect may rearrange again to take more carriers, so which of those are stable isn't known. Whether a charge more negative than −1 is stable isn't known, since that turns on an energy that this method can't give. The hybrid started only from its structures, so a level beside a charge of 0 and −3 isn't settled here either.", "At each structure's end our DFT code searched for a lower electronic state, with the net spin free. The atoms were held in that search, so it can miss a state that is lower only once they have moved. For the states that count it found none more than 0.03 eV lower.", "With r²SCAN, VASP also relaxed the states that are stable or nearly so in a larger supercell, of 162 atoms whose images lie 13.2 Å apart, and corrected them likewise. That changed their energies by +0.05 eV at −1 and −0.06 eV at −3. In that cell they and the perfect crystal were last relaxed with four k-points in place of one, which by itself changed their energies by up to 0.02 eV. HSE06 wasn't run in that cell, and its energies at those charges are given the same changes. Any other charge takes the change of the nearest one that was repeated.", "As the Fermi level rises through the gap, the defect's charge seems to go from 0 to −1, then −3. (0/−1) isn't settled: at a charge of 0, its hole might trap itself in so polar a crystal, and no distortion that would trap it was calculated. (−1/−3) isn't settled: at a charge of −2, no sure result came of the search for a distortion that traps its hole. Whatever that state's energy, the charges −1 and −3 cross 0.43 eV above the valence-band top and 0.10 eV below the conduction-band bottom. The charge of −1 may not be stable at all, since the state at a charge of −2 may lie lower. It isn't known whether the defect can turn positive.", "Counting from the valence-band top, the study from r²SCAN's energies, in the same gap, has (0/−1) not settled; (−1/−3) unsettled at 0.50 eV. Not all of that study's levels are settled.", "At a charge of −3, it has 3 Si at 1.71 to 1.77 Å and 1 Mo at 2.02 Å. At a charge of −1, it has 3 Si at 1.69 to 1.81 Å and 1 Mo at 1.99 Å.", "The defect's own relaxation in HSE06 gained 0.01 eV at −1 and 0.02 eV at −3.", "These further numbers aren't settled. A state at a charge of −2 isn't counted, since a carrier is held only weakly or loosely, and a distortion that wasn't calculated might trap it. If it is counted, then by HSE06's own states, at −1, −2 and −3, the metastable (−2/−3) lies 0.17 eV below the conduction-band bottom, and the uncounted state at a charge of −2 misses being stable by 0.07 eV."], "on DD-RSH-CAM": ["Our DFT code then relaxed the perfect cell and three of the defect's structures in DD-RSH-CAM, on the same lattice. The perfect cell's atoms hardly moved. The valence-band top and the gap of 0.36 eV are DD-RSH-CAM's by our DFT code for the crystal's own cell, whose atoms were relaxed likewise, but on a k-mesh and with its symmetry kept. That hardly changed the gap. DD-RSH-CAM's share of exact exchange falls from 100% at short range to 4% at long range, which is the inverse of the crystal's electronic permittivity, and is half way between at 0.3 Å. Where a band edge is made of d levels whose shell isn't full, DD-RSH-CAM's gap can be far too wide: by 1 to 3 eV in the monoxides from MnO to NiO (Liu et al., 2020, J. Phys.: Condens. Matter 32, 015502). In our tests it is 0.7 eV too wide in TiO₂, whose shell is empty, and in LiCoO₂, whose cobalt has no moment, it is 6.5 eV where HSE06 gives 4.2.", "The study in r²SCAN has these doubts. At a charge of −3, but for the move of the conduction-band bottom to HSE06's, electrons are bound hardly more deeply than in the perfect crystal, if at all, and may lie on the host. So that charge isn't counted. No charge more positive than −1 was calculated. The defect may rearrange again to take more carriers, so which of those are stable isn't known. Whether a charge more negative than −1 is stable isn't known, since that turns on an energy that this method can't give. The hybrid started only from its structures, so a level beside a charge of 0 and −3 isn't settled here either.", "At each structure's end our DFT code searched for a lower electronic state, with the net spin free. The atoms were held in that search, so it can miss a state that is lower only once they have moved. For the states that count it found none more than 0.03 eV lower.", "With r²SCAN, VASP also relaxed the states that are stable or nearly so in a larger supercell, of 162 atoms whose images lie 13.2 Å apart, and corrected them likewise. That changed their energies by +0.05 eV at −1 and −0.06 eV at −3. In that cell they and the perfect crystal were last relaxed with four k-points in place of one, which by itself changed their energies by up to 0.02 eV. DD-RSH-CAM wasn't run in that cell, and its energies at those charges are given the same changes. Any other charge takes the change of the nearest one that was repeated.", "As the Fermi level rises through the gap, the defect's charge seems to go from 0 to −1, then −3. (0/−1) isn't settled: at a charge of 0, its hole might trap itself in so polar a crystal, and no distortion that would trap it was calculated. (−1/−3) isn't settled: at a charge of −2, no sure result came of the search for a distortion that traps its hole. Whatever that state's energy, the charges −1 and −3 cross 0.34 eV above the valence-band top and 0.02 eV below the conduction-band bottom. The charge of −1 may not be stable at all, since the state at a charge of −2 may lie lower. It isn't known whether the defect can turn positive.", "Counting from the valence-band top, the study from r²SCAN's energies, in HSE06's gap of 0.5 eV, has (0/−1) not settled; (−1/−3) unsettled at 0.50 eV. Not all of that study's levels are settled.", "At a charge of −3, it has 3 Si at 1.71 to 1.77 Å and 1 Mo at 2.02 Å. At a charge of −1, it has 3 Si at 1.69 to 1.81 Å and 1 Mo at 1.99 Å.", "The defect's own relaxation in DD-RSH-CAM gained 0.01 eV at −1 and 0.01 eV at −3.", "These further numbers aren't settled. A state at a charge of −2 isn't counted, since a carrier is held only weakly or loosely, and a distortion that wasn't calculated might trap it. If it is counted, then by DD-RSH-CAM's own states, at −1, −2 and −3, the metastable (−2/−3) lies 0.08 eV below the conduction-band bottom, and the uncounted state at a charge of −2 misses being stable by 0.06 eV."]}, "run_times": ["HSE06 single point, with a search for lower states, in our DFT code (72 atoms): 461 s on 8 vCPUs (AMD EPYC).", "HSE06 relaxation, with a search for lower states, in our DFT code, 4 runs (72 to 73 atoms): 315 to 1,009 s each on 8 vCPUs (AMD EPYC, Intel Xeon).", "HSE06 band edges of the host in our DFT code, 2 runs (9 atoms): 20 to 34 s each on 16 vCPUs (Intel Xeon).", "HSE06 relaxation of the host's own cell in our DFT code (9 atoms): 14 s on 8 vCPUs (AMD EPYC).", "DD-RSH-CAM single point, with a search for lower states, in our DFT code (72 atoms): 618 s on 8 vCPUs (Intel Xeon).", "DD-RSH-CAM relaxation, with a search for lower states, in our DFT code, 4 runs (72 to 73 atoms): 342 to 1,044 s each on 8 vCPUs (AMD EPYC, Intel Xeon).", "DD-RSH-CAM band edges of the host in our DFT code, 2 runs (9 atoms): 29 to 42 s each on 16 vCPUs (Intel Xeon).", "DD-RSH-CAM relaxation of the host's own cell in our DFT code (9 atoms): 30 s on 8 vCPUs (Intel Xeon).", "HSE06 single point of a reference in our DFT code (2 atoms): 8 s on 8 vCPUs (AMD EPYC).", "r²SCAN single point, with a search for lower states, in our DFT code, 3 runs (72 to 73 atoms): 65 to 144 s each on 8 vCPUs (Intel Xeon).", "r²SCAN single point of a reference in our DFT code (2 atoms): 3 s on 8 vCPUs (AMD EPYC)."]}